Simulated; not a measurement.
{"formula": "YSbO2S", "space_group": "P2_1/m", "property": "Mössbauer parameters", "of": {"nucleus": "121Sb"}, "method": {"name": "r²SCAN", "program": "dft", "known_error": "In our tests its isomer shifts missed 16 measured ones by 0.5 mm/s on average, and its quadrupole couplings missed 83 measured ones of various elements, three of them Sb's, by 10% in the median."}, "notes": ["The parameters are for atoms at rest. Velocities are for the γ ray of 37.13 keV. The coupling is eQVzz, for the ground level's tabulated quadrupole moment Q of −543 mb (Stone, IAEA, INDC(NDS)-0833, 2021).", "The isomer shift is against InSb, from the density at the nucleus by a straight line that is fitted to the measured shifts of 16 sites. In our tests that line put InSb itself at +0.47 mm/s, and not at zero. How well it ranks similar crystals hasn't been tested.", "Spin–orbit coupling is left out, which can move the gradients at and beside Sb. In our tests it moved some heavy elements' by next to nothing, and Bi's in Bi₂Se₃ by over half.", "The remaining notes are on the crystal's structure and ground state.", "The gap in r²SCAN is typically 20 to 30% too narrow, by our tests."], "values": {"sites": {"Sb": {"isomer_shift_mm_per_s": -6.09, "quadrupole_coupling_mm_per_s": 11.45, "Vzz_1e21_V_per_m2": -26.1, "asymmetry": 0.33, "Vzz_axis": "at 37° to its shortest bond (to O)"}}}, "structure": {"cell": {"a": 6.267, "b": 3.899, "c": 7.572, "beta": 105.17}, "sites": [["Y", "2e", 0.2056, 0.25, 0.4314], ["Sb", "2e", 0.1805, 0.25, 0.9067], ["O", "2e", 0.9865, 0.25, 0.6451], ["O", "2e", 0.9877, 0.25, 0.1068], ["S", "2e", 0.5721, 0.25, 0.3129]], "relaxed_in": "r²SCAN", "starting_structure": "a calculated one from the Alexandria database"}, "ground_state": {"method": "r²SCAN", "program": "dft", "energy_above_hull_meV_per_atom": 85, "magnetic_order": "none"}, "notes_on_the_results": {"notes": ["By Löwdin's projections, Sb's valence shell holds 1.77 s and 1.87 p electrons, of which the p orbital along the axis of Vzz holds 0.77 electrons, and the two across it 0.55 each on average. These counts move charge from anions to cations, so they compare only between sites with like neighbours, and to about 0.03 electron. In our tests such counts followed large changes of a gradient, but not always those of about 10%. In a few test crystals an s electron was worth about −19 mm/s of shift, and a p electron +1."]}, "run_times": {"this_property": ["r²SCAN single point with electric field gradients (10 atoms, 200 k-points): 14 s on 4 vCPUs (AMD EPYC).", "r²SCAN single point (10 atoms, 200 k-points): 19 s on 4 vCPUs (AMD EPYC).", "Together these used 2.2 vCPU-minutes."]}}